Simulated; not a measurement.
{"formula": "Ca2V2O7(O2)", "space_group": "C2/c", "property": "Bader charges", "method": {"name": "r²SCAN, with Bader's analysis of the density", "program": "our DFT code", "known_error": "In our tests on over 100 crystals, our DFT code's and VASP's mean charges of an element differed by 0.01 e in the median, and by about 0.3 e at most, in perchlorates, where our DFT code's match a calculation with all the electrons."}, "notes": ["Sites are numbered by element in the order of the structure's list, and are given only where an element's atoms differ by 0.05 e or more.", "A Bader charge is not an oxidation state: in a salt it's usually smaller, and in an alloy it also counts how the atoms share the space.", "Our own script averages the atoms' charges, and gives any maximum of the density on a bond between two like atoms of a non-metal or metalloid to those atoms.", "The remaining notes are on the crystal's structure and ground state.", "Where the moments lie on non-metals, the gap in r²SCAN can be far narrower than a hybrid functional's.", "r²SCAN can choose the wrong magnetic order, or give one to a crystal that really has none."], "caution": "The crystal's structure or ground state is in some doubt; see the notes after the results.", "structure": {"cell": {"a": 15.507, "b": 6.539, "c": 8.465, "beta": 114.43}, "sites": [["Ca", "8f", 0.2262, 0.0899, 0.298], ["V", "8f", 0.1206, 0.3845, 0.8524], ["O", "4e", 0, 0.5373, 0.25], ["O", "8f", 0.0368, 0.0988, 0.314], ["O", "8f", 0.1459, 0.2813, 0.0459], ["O", "8f", 0.1484, 0.2214, 0.7256], ["O", "8f", 0.2002, 0.4194, 0.3922]], "relaxed_in": "r²SCAN", "starting_structure": "a calculated one from the Alexandria database"}, "values": {"mean_charges_e": {"Ca": 1.64, "V": 2.26, "O": -0.87}, "charges_of_unlike_sites_e": {"O1": -1.1, "O2": -0.02, "O3": -1.06, "O4": -1.11, "O5": -1.16}, "mean_basin_volumes_Å3": {"Ca": 12.1, "V": 7.6, "O": 16.9}}, "ground_state": {"method": "r²SCAN", "program": "our DFT code", "energy_above_hull_meV_per_atom": 33, "magnetic_order": "antiferromagnetic", "kind_of_order_is_decided_in_this_method": false}, "notes_on_the_results": {"notes": ["The remaining notes are on the crystal's structure and ground state.", "The magnetic order is undecided, since the lowest states are too close to rank with confidence.", "The gap depends on the order: in r²SCAN and on the same k-points, another state, with a net moment of 2.0 μB per formula unit, has a gap that is 0.05 eV narrower."]}, "run_times": {"this_property": ["Our DFT code, r²SCAN single point with Bader charges (26 atoms, 120 k-points, spin-polarised): 79 s on 16 vCPUs (AMD EPYC)."]}}